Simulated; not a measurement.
{"material": "amorphous SiO₂/largely crystalline HfO₂ with an oxide layer of 75% Sr and 25% Mg", "family": "dipole layers between amorphous silica and largely crystalline hafnia", "design": {"dopant": "Mg", "codopant": "Sr", "share": 75}, "added_cations_1e14_per_cm2": {"Mg": 1.81, "Sr": 5.44}, "method": "Learned potentials made this structure. NEP89 quenched the two films, and PET-MAD relaxed them, and then, with every mass set to 25 u, melted the middle of the stack at 5000 K, held it at 3200 K for 4.5 ps, cooled it to 1400 K in 9 ps and then to 100 K, and relaxed it. r²SCAN at 500 eV (PAW, Γ point, dipole correction) then relaxed it for up to 12 steps, towards 0.12 eV/Å. Atoms tagged 0 stayed where the potentials put them, and those tagged 2 moved as one body. The undoped stacks' and crystalline oxides' values were calculated beforehand in the DFT code, with the same PAW files. A threshold shift is the vacuum step of a blank, which is the same stack with a layer of HfO₂, less this stack's.", "check_against_measurements": "This method missed its check: for six elements, differences between mean shifts were 0.32 V off, where 0.25 was allowed and predicting no change gives 0.44. That supports a large change's direction, and not its size. The other quantities are unchecked. Measured with Sr alone, in other stacks: the most negative of five caps of unknown dose (Kirsch et al., Applied Physics Letters, 2008), whose shifts were 0.25 to 0.6 V in size (Sivasubramani et al., VLSI Symposium 2007).", "limits": "There is no silicon channel, gate metal or fixed charge, and the layer was put at the interface by hand. The potentials have no explicit long-range electrostatics. PET-MAD's energies favour large dipoles more than r²SCAN's do, so it probably exaggerates differences between layers. The slab's free faces can set its gap. The melt's height is fixed by an assumed volume for each oxide, which the added thickness mostly repeats.", "note": "This is one small glass. Its step scatters from glass to glass by 0.6 to 1.2 V, depending on the layer, so only the mean of many is a prediction. A state's shares are as the DFT code divides it among the atoms, and another division would give other shares.", "zero_of_the_shifts": "The blank only adds HfO₂ to HfO₂, which should shift nothing, yet its vacuum step lies 0.26 ± 0.05 V from that of the stack with no layer, for an unknown cause. So the zero of these shifts is unsure by about that much, and those from the blank were mostly more negative than the measured ones.", "threshold_shift_of_all_cells_V": {"mean": -1.016, "standard_error": 0.078, "cells": 127, "mean_from_the_stack_with_no_layer": -0.744}, "r2SCAN": {"vacuum_step_hafnia_less_silica_eV": -1.8, "slab_gap_eV": 3.429, "highest_filled_state_shares": {"O": 0.95, "Si": 0.04, "Hf": 0.0, "Sr": 0.0, "Mg": 0.0}, "lowest_empty_state_shares": {"O": 0.49, "Si": 0.0, "Hf": 0.45, "Sr": 0.05, "Mg": 0.0}, "threshold_shift_V": 0.097, "largest_force_left_eV_per_angstrom": 0.083, "dopants": {"Mg": {"effective_coordination_number": 4.73, "oxygen_bond_angstrom": 2.015, "share_of_its_oxygens_on_Si": 0.5, "share_of_its_oxygens_on_Hf": 0.7}, "Sr": {"effective_coordination_number": 5.19, "oxygen_bond_angstrom": 2.521, "share_of_its_oxygens_on_Si": 0.65, "share_of_its_oxygens_on_Hf": 0.58}}, "Si_O_Si_bridges": 41, "oxygens_on_one_Si": 14, "O_O_bonds": 0}, "structure_from_the_learned_potentials": {"cell_angstrom": [10.5, 10.5, 29.0], "elements": "O O O O O Si Si Si Si O Si Si O O O O O O O O Si Si O O Si Si O O O O Si O O Si Si O O Si O O Si Si Si Si O Si O O O O O O Si Si O O O Si O O O O O Si O O O O O Si O O Hf O Hf Hf Hf Hf O O O O O O O O O O O Hf O O O O O O O O O O O O O O Hf Hf Hf O O O O O Hf Hf Hf O O O O O Hf Hf Hf Hf Hf Hf O Hf O Hf Hf O O O O O Hf Hf O O Hf O O O O O O Sr Mg Sr O Sr O Sr Mg Sr O Sr O O", "tags": "0110100111100100111001010110001111000011111110111000011100000000001110012211112111212112212221211212122112122121212112121221222211221111212221121111111111111111", "positions_angstrom": [[1.5, 6.109, 8.733], [0.367, 0.472, 11.57], [1.263, 8.671, 12.606], [9.453, 1.032, 5.406], [9.914, 6.862, 12.812], [4.208, 8.184, 6.412], [9.647, 2.476, 6.201], [0.078, 5.437, 13.42], [10.462, 8.119, 11.884], [4.486, 9.509, 11.856], [6.928, 3.957, 9.52], [3.072, 6.487, 8.6], [7.533, 4.379, 8.103], [9.87, 4.425, 12.346], [8.498, 3.562, 5.788], [2.8, 2.696, 7.726], [2.184, 1.434, 9.97], [0.204, 2.962, 10.456], [5.696, 8.934, 9.122], [9.347, 2.106, 7.764], [7.524, 4.675, 6.516], [9.65, 4.138, 10.775], [7.769, 8.031, 7.845], [5.881, 9.012, 13.988], [6.704, 9.218, 7.875], [0.054, 6.669, 9.089], [9.136, 9.107, 11.879], [3.265, 4.152, 5.641], [8.193, 6.123, 6.132], [9.105, 8.671, 5.605], [1.175, 1.845, 11.142], [7.833, 2.875, 15.633], [9.036, 0.469, 9.896], [8.041, 1.574, 16.555], [9.963, 10.041, 5.918], [0.976, 9.902, 5.398], [5.645, 8.907, 6.69], [2.952, 1.328, 8.59], [4.823, 2.368, 11.262], [3.327, 9.868, 14.094], [5.108, 6.254, 10.91], [5.636, 9.22, 10.7], [9.237, 0.224, 11.488], [4.794, 10.132, 13.406], [9.762, 5.4, 9.742], [2.338, 2.895, 6.169], [5.098, 1.144, 13.807], [3.758, 6.654, 10.077], [5.995, 5.152, 10.11], [3.351, 7.867, 7.765], [0.69, 3.065, 6.037], [9.98, 10.101, 7.54], [4.397, 5.188, 6.279], [5.407, 1.494, 10.08], [6.311, 0.218, 10.707], [4.707, 5.823, 12.388], [5.934, 4.643, 6.076], [2.359, 10.478, 6.014], [3.961, 5.355, 7.848], [3.424, 9.337, 5.592], [2.252, 0.192, 7.646], [2.692, 1.472, 5.419], [4.458, 0.77, 8.854], [8.807, 7.499, 6.738], [10.143, 7.243, 7.601], [4.354, 6.725, 5.664], [0.153, 7.743, 10.298], [8.085, 3.71, 10.656], [6.326, 2.509, 9.198], [9.003, 0.622, 8.322], [7.481, 0.161, 7.892], [6.058, 7.651, 11.136], [3.994, 5.026, 23.173], [5.144, 3.275, 23.598], [8.051, 8.658, 19.538], [6.497, 8.789, 15.935], [0.344, 6.508, 18.173], [2.468, 8.557, 19.444], [10.394, 3.284, 23.602], [1.466, 10.294, 19.972], [1.432, 6.677, 19.941], [2.0, 3.246, 19.855], [2.702, 3.282, 23.548], [7.888, 0.034, 16.04], [5.464, 5.026, 21.784], [9.455, 3.386, 19.642], [6.766, 6.696, 19.882], [5.463, 8.528, 21.781], [10.39, 10.284, 23.596], [5.512, 0.146, 18.402], [7.948, 10.282, 23.547], [7.99, 8.532, 21.59], [5.465, 1.529, 21.779], [6.992, 1.685, 17.882], [2.699, 10.279, 23.544], [4.546, 1.883, 18.793], [1.734, 5.152, 17.796], [2.743, 1.534, 21.589], [1.254, 8.245, 17.793], [2.741, 8.533, 21.584], [6.636, 8.686, 18.061], [5.141, 10.278, 23.594], [5.138, 6.776, 23.596], [9.187, 10.222, 19.166], [8.07, 5.155, 15.793], [1.329, 10.284, 22.071], [2.699, 1.383, 19.389], [7.992, 5.03, 21.592], [10.39, 6.781, 23.598], [3.879, 9.943, 19.243], [7.947, 6.785, 23.547], [1.668, 5.449, 13.458], [6.582, 3.278, 22.072], [8.466, 1.712, 19.474], [1.332, 3.285, 22.073], [3.854, 7.081, 19.217], [4.524, 4.766, 18.491], [7.994, 1.534, 21.591], [6.772, 10.361, 20.009], [7.951, 3.282, 23.549], [2.845, 5.07, 19.436], [3.992, 8.527, 23.17], [9.242, 8.531, 23.175], [8.251, 4.988, 19.368], [6.578, 6.778, 22.072], [9.245, 5.031, 23.176], [2.698, 6.783, 23.54], [3.997, 1.528, 23.172], [7.838, 7.276, 15.642], [3.174, 0.913, 15.677], [6.58, 10.28, 22.072], [0.213, 8.533, 21.785], [1.283, 0.588, 15.108], [6.942, 3.333, 19.922], [7.103, 4.996, 14.153], [2.143, 1.146, 17.507], [9.246, 1.533, 23.176], [5.503, 6.57, 18.186], [0.215, 1.537, 21.785], [2.743, 5.028, 21.587], [1.327, 6.782, 22.069], [9.262, 6.996, 19.361], [9.462, 5.177, 17.549], [0.213, 5.032, 21.783], [3.153, 2.784, 15.382], [8.486, 1.129, 12.497], [5.164, 7.323, 16.399], [3.625, 3.531, 13.085], [5.787, 3.328, 18.334], [7.394, 7.1, 13.126], [4.969, 10.325, 16.514], [0.864, 3.304, 16.357], [6.934, 5.016, 17.677], [3.146, 7.386, 13.51], [1.546, 0.072, 13.239], [0.08, 10.226, 16.98], [1.905, 2.085, 12.525], [6.994, 2.665, 13.198], [9.947, 5.098, 14.884], [9.425, 1.795, 17.416]]}, "structure_after_r2SCAN": {"cell_angstrom": [10.5, 10.5, 29.0], "elements": "O O O O O Si Si Si Si O Si Si O O O O O O O O Si Si O O Si Si O O O O Si O O Si Si O O Si O O Si Si Si Si O Si O O O O O O Si Si O O O Si O O O O O Si O O O O O Si O O Hf O Hf Hf Hf Hf O O O O O O O O O O O Hf O O O O O O O O O O O O O O Hf Hf Hf O O O O O Hf Hf Hf O O O O O Hf Hf Hf Hf Hf Hf O Hf O Hf Hf O O O O O Hf Hf O O Hf O O O O O O Sr Mg Sr O Sr O Sr Mg Sr O Sr O O", "tags": "0110100111100100111001010110001111000011111110111000011100000000001110012211112111212112212221211212122112122121212112121221222211221111212221121111111111111111", "positions_angstrom": [[1.5, 6.109, 8.733], [0.349, 0.496, 11.526], [1.256, 8.687, 12.593], [9.453, 1.032, 5.406], [9.912, 6.869, 12.729], [4.208, 8.184, 6.412], [9.647, 2.476, 6.201], [0.078, 5.467, 13.353], [10.469, 8.143, 11.841], [4.399, 9.573, 11.774], [6.914, 3.978, 9.516], [3.072, 6.487, 8.6], [7.533, 4.379, 8.103], [9.914, 4.408, 12.306], [8.498, 3.562, 5.788], [2.8, 2.696, 7.726], [2.182, 1.429, 9.965], [0.18, 2.97, 10.374], [5.688, 8.947, 9.111], [9.347, 2.106, 7.764], [7.524, 4.675, 6.516], [9.645, 4.152, 10.739], [7.769, 8.031, 7.845], [5.843, 9.076, 13.869], [6.704, 9.218, 7.875], [0.06, 6.685, 9.078], [9.137, 9.122, 11.858], [3.265, 4.152, 5.641], [8.193, 6.123, 6.132], [9.105, 8.671, 5.605], [1.146, 1.876, 11.096], [7.76, 2.936, 15.512], [9.002, 0.49, 9.897], [7.981, 1.628, 16.421], [9.963, 10.041, 5.918], [0.976, 9.902, 5.398], [5.645, 8.907, 6.69], [2.952, 1.328, 8.59], [4.817, 2.406, 11.234], [3.286, 9.884, 14.035], [5.09, 6.28, 10.913], [5.587, 9.257, 10.674], [9.22, 0.242, 11.481], [4.731, 10.182, 13.323], [9.753, 5.432, 9.739], [2.338, 2.895, 6.169], [5.01, 1.192, 13.754], [3.742, 6.658, 10.077], [5.998, 5.187, 10.115], [3.351, 7.867, 7.765], [0.69, 3.065, 6.037], [9.98, 10.101, 7.54], [4.397, 5.188, 6.279], [5.4, 1.512, 10.064], [6.296, 0.24, 10.707], [4.685, 5.849, 12.386], [5.934, 4.643, 6.076], [2.359, 10.478, 6.014], [3.961, 5.355, 7.848], [3.424, 9.337, 5.592], [2.252, 0.192, 7.646], [2.692, 1.472, 5.419], [4.458, 0.77, 8.854], [8.807, 7.499, 6.738], [10.143, 7.243, 7.601], [4.354, 6.725, 5.664], [0.167, 7.784, 10.259], [8.076, 3.733, 10.649], [6.32, 2.528, 9.19], [9.003, 0.622, 8.322], [7.481, 0.161, 7.892], [6.002, 7.696, 11.138], [3.939, 5.085, 23.016], [5.089, 3.334, 23.44], [7.998, 8.716, 19.384], [6.447, 8.846, 15.813], [0.282, 6.576, 18.009], [2.402, 8.622, 19.287], [10.338, 3.344, 23.444], [1.408, 10.35, 19.821], [1.353, 6.737, 19.776], [1.944, 3.307, 19.691], [2.646, 3.342, 23.391], [7.841, 0.086, 15.908], [5.409, 5.086, 21.626], [9.38, 3.438, 19.528], [6.696, 6.759, 19.729], [5.408, 8.587, 21.624], [10.335, 10.343, 23.439], [5.45, 0.2, 18.273], [7.893, 10.341, 23.39], [7.935, 8.591, 21.432], [5.41, 1.589, 21.621], [6.929, 1.735, 17.734], [2.644, 10.339, 23.387], [4.493, 1.941, 18.654], [1.678, 5.234, 17.623], [2.688, 1.594, 21.432], [1.203, 8.308, 17.622], [2.686, 8.593, 21.427], [6.568, 8.738, 17.92], [5.086, 10.338, 23.437], [5.083, 6.836, 23.439], [9.128, 10.272, 19.019], [8.034, 5.184, 15.67], [1.274, 10.344, 21.914], [2.65, 1.444, 19.243], [7.937, 5.09, 21.435], [10.334, 6.84, 23.44], [3.821, 9.999, 19.109], [7.892, 6.844, 23.39], [1.668, 5.485, 13.407], [6.527, 3.338, 21.914], [8.4, 1.767, 19.328], [1.277, 3.344, 21.916], [3.785, 7.138, 19.06], [4.455, 4.824, 18.337], [7.938, 1.593, 21.433], [6.721, 10.422, 19.858], [7.896, 3.341, 23.391], [2.776, 5.135, 19.264], [3.936, 8.587, 23.013], [9.187, 8.591, 23.018], [8.188, 5.044, 19.217], [6.523, 6.838, 21.915], [9.19, 5.09, 23.019], [2.642, 6.843, 23.383], [3.942, 1.587, 23.015], [7.78, 7.32, 15.542], [3.154, 0.981, 15.566], [6.525, 10.339, 21.914], [0.158, 8.593, 21.628], [1.254, 0.689, 14.986], [6.869, 3.39, 19.76], [7.162, 5.05, 13.982], [2.091, 1.189, 17.375], [9.19, 1.593, 23.019], [5.436, 6.628, 18.037], [0.16, 1.596, 21.628], [2.688, 5.088, 21.43], [1.272, 6.842, 21.911], [9.195, 7.059, 19.2], [9.406, 5.206, 17.435], [0.158, 5.092, 21.626], [3.145, 2.861, 15.319], [8.479, 1.128, 12.514], [5.082, 7.39, 16.249], [3.573, 3.613, 13.025], [5.717, 3.388, 18.168], [7.424, 7.179, 13.04], [4.915, 10.372, 16.391], [0.827, 3.34, 16.212], [6.867, 5.083, 17.527], [3.155, 7.403, 13.558], [1.536, 0.1, 13.156], [0.021, 10.289, 16.812], [1.863, 2.144, 12.478], [6.943, 2.705, 13.071], [9.941, 5.16, 14.821], [9.367, 1.853, 17.271]]}, "run_times": ["melt and quench of 2 cells with the learned potential PET-MAD, 64 runs (160 atoms): 2,063 to 6,401 s each on 4 vCPUs (AMD EPYC, Intel Xeon).", "r²SCAN relaxation, 127 runs (160 atoms): 87 to 799 s each on 16 vCPUs (AMD EPYC, Intel Xeon).", "HSE06 single point, 4 runs (160 atoms): 402 to 529 s each on 16 vCPUs (AMD EPYC)."]}